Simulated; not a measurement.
{"formula": "C10H11BrO", "space_group": "P2_1", "property": "orbital make-up of the electronic states", "method": {"name": "r²SCAN+rVV10, with Löwdin's projections of the states", "program": "our DFT code", "known_error": "In our tests on 61 crystals, our DFT code and VASP agreed within 0.05 eV on a centre and 1 point on a share nine times in ten, but another choice of orbitals often changes a share by 10 to 60% of itself, and typically moves a centre by 0.1 eV, or by 0.3 for an early metal's d and 0.7 for a metal's p."}, "notes": ["Our DFT code projects the states on free atoms' orbitals, made orthogonal by Löwdin's method, and our own script averages over energy, so counts and shares are approximate.", "A shell's centre is the mean energy of the middle 80% of its filled states, over all its element's atoms, and its marks are the means around their 10% and 90% points. Its count includes its share of the bonds, so a formally empty shell has one too.", "What a shell has below the lowest energy that is counted, as in the 2s bands of N, O and F, is left out, so its count can be short.", "Energies are from the valence-band top, and states are counted down to −12 eV. A shell may have gaps between its marks, so its centre is a mean and needn't be a level. Weight in a distant band can pull a mark far out, and the centre too.", "The shares of the highest filled and the lowest empty state are means over any states that are degenerate with them. Those within 0.3 eV can differ, since a flatter band nearby can outweigh that state.", "The rest of the states lies in shells that aren't named, such as most elements' outer s, or in no orbital, as between the atoms.", "These states are calculated without spin–orbit coupling, which would split Br 4p.", "The remaining notes are on the crystal's structure and ground state.", "In a crystal of molecules, the gap in r²SCAN+rVV10 was typically 35 to 45% narrower than by G₀W₀ in our tests."], "values": {"filled_shells": {"C 2p": {"electrons_per_atom": 2.9, "centre_eV": -4.34, "lower_mark_eV": -8.7, "upper_mark_eV": -0.7}, "H 1s": {"electrons_per_atom": 0.7, "centre_eV": -5.11, "lower_mark_eV": -9.3, "upper_mark_eV": -2.0}, "O 2p": {"electrons_per_atom": 4.8, "centre_eV": -3.61, "lower_mark_eV": -8.1, "upper_mark_eV": -0.6}, "Br 4p": {"electrons_per_atom": 5.1, "centre_eV": -1.44, "lower_mark_eV": -4.4, "upper_mark_eV": -0.6}}, "shares_within_0.3_eV_of_the_valence_band_top_percent": {"C 2p": 80, "O 2p": 10, "H 1s": 6, "Br 4p": 3, "the rest": 1}, "shares_within_0.3_eV_of_the_conduction_band_bottom_percent": {"C 2p": 82, "H 1s": 5, "Br 4p": 3, "the rest": 10}, "shares_of_the_highest_filled_state_percent": {"C 2p": 82, "O 2p": 9, "H 1s": 6, "Br 4p": 3, "the rest": 1}, "shares_of_the_lowest_empty_state_percent": {"C 2p": 85, "H 1s": 5, "Br 4p": 1, "the rest": 10}}, "structure": {"cell": {"a": 7.619, "b": 5.077, "c": 11.485, "beta": 102.4}, "sites": [["C", "2a", 0.0269, 0, 0.124], ["C", "2a", 0.0922, 0.3072, 0.2868], ["C", "2a", 0.0857, 0.8939, 0.7385], ["C", "2a", 0.1417, 0.1045, 0.6606], ["C", "2a", 0.1486, 0.1109, 0.2191], ["C", "2a", 0.1497, 0.588, 0.9023], ["C", "2a", 0.2087, 0.7852, 0.8349], ["C", "2a", 0.3426, 0.1008, 0.6659], ["C", "2a", 0.4031, 0.8689, 0.8655], ["C", "2a", 0.4468, 0.1038, 0.7937], ["H", "2a", 0.0681, 0.8453, 0.0707], ["H", "2a", -0.0078, 0.7587, 0.4892], ["H", "2a", 0.1154, 0.2991, 0.6958], ["H", "2a", 0.1861, 0.3921, 0.3618], ["H", "2a", 0.2441, 0.5018, 0.9772], ["H", "2a", 0.2867, 0.0436, 0.2424], ["H", "2a", 0.3799, 0.263, 0.6144], ["H", "2a", 0.4079, 0.2869, 0.8322], ["H", "2a", 0.4088, 0.6141, 0.2026], ["H", "2a", 0.441, 0.9137, 0.9609], ["H", "2a", 0.4871, 0.7017, 0.8513], ["O", "2a", 0.0393, 0.0819, 0.5429], ["Br", "2a", 0.407, 0.7871, 0.5803]], "relaxed_in": "r²SCAN+rVV10", "starting_structure": "a measured one from the Crystallography Open Database"}, "ground_state": {"method": "r²SCAN+rVV10", "program": "our DFT code", "energy_above_hull_meV_per_atom": 142, "magnetic_order": "none"}, "run_times": {"this_property": ["Our DFT code, r²SCAN+rVV10 single point with density of states (46 atoms, 60 k-points, 440-point k-mesh for the density of states): 1.7 min on 16 vCPUs (AMD EPYC)."]}}